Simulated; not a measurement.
{"formula": "SrMg2Si2", "space_group": "P2_1/m", "property": "optical response and colour of a metal", "method": {"name": "r²SCAN", "program": "dft", "known_error": "In our tests on 21 metals, its reflectance near 633 nm missed the measured one by 4 percentage points in the median, but by 19 to 28 in copper, TiN and AuAl₂, and in an earlier test by 38 in VN."}, "notes": ["The spectrum is that of independent particles, without local fields or spin–orbit coupling. The free electrons' damping isn't calculated, but taken as 0.1 eV. The transitions between bands are smeared by 0.1 eV, and their lifetimes, which would smooth peaks and dips, are left out.", "A reflectance is a flat surface's at normal incidence, and the colour is that of its mirror reflection in daylight. They and ε are means over polarisations. The film is free-standing and has that mean ε, and the sunlight is AM1.5G. The sphere is far smaller than the wavelength, and a value for a range is a mean over photon energy.", "The lowest plasmon is taken as the first energy at which ε₁ rises through zero with an ε₂ under 2, or under 5 if that zero is sharp. The strongest peak of energy loss can lie far higher. Over 8 eV ε₁ often grazes zero, so the plasmon can be many eV wide, and another zero could have counted. Its energy hasn't been tested against measurement."], "structure": {"cell": {"a": 4.652, "b": 4.362, "c": 11.305, "beta": 94.56}, "sites": [["Sr", "2e", 0.1957, 0.25, 0.2546], ["Mg", "2e", 0.3405, 0.25, 0.8776], ["Mg", "2e", 0.749, 0.25, 0.5007], ["Si", "2e", 0.2766, 0.25, 0.641], ["Si", "2e", 0.8602, 0.25, 0.9902]], "relaxed_in": "r²SCAN", "starting_structure": "a calculated one from the Alexandria database"}, "values": {"unscreened_plasma_energy_of_free_electrons_eV": 2.3, "least_unscreened_plasma_energy_over_polarisations_eV": 0.63, "polarisation_of_plasmon_and_onset": "in the direction in which the crystal conducts best", "lowest_plasmon_eV": 12.77, "interband_onset_eV": null, "reflectance_percent": {"450 nm": 52, "550 nm": 47, "633 nm": 44, "650 nm": 43}, "permittivity_at_633_nm": {"ε1": 19, "ε2": 12}, "interband_ε2": {"0.5 eV": 28, "0.75 eV": 11, "1 eV": 7.4, "1.25 eV": 5.8, "1.5 eV": 6.9, "2 eV": 13, "3 eV": 24, "5 eV": 5.7}, "colour_CIELAB": {"L*": 75, "a*": -2, "b*": -5, "C*": 5}, "sunlight_absorbed_by_an_opaque_piece_percent": 53, "daylight_through_a_10_nm_film_percent": 22, "width_of_hyperbolic_range_eV": 0.31, "absorption_of_a_small_sphere_in_water_um2_per_um3": {"400 to 700 nm": 8.3, "700 to 1350 nm": 4.6}, "mean_interband_ε2_from_800_to_2500_nm": 10}, "ground_state": {"method": "r²SCAN", "program": "dft", "energy_above_hull_meV_per_atom": 44, "magnetic_order": "none"}, "notes_on_the_results": {"notes": ["The free electrons' plasma energy is 2.30 eV (3.8 along b, 1.1 perpendicular to the bc plane and 0.6 along c). The plasmon is given for light polarised in the direction in which the crystal conducts best. That polarisation's ε₁ first rises through zero at 1.45 eV, but with an ε₂ of 9.7 that is too damped to count as a plasmon. The lowest zero that is sharp, or has little loss, is the plasmon at 12.77 eV.", "Up to 8 eV, the mean ε₂ of the transitions between bands has a local peak of 24 at 3.0 eV. For light polarised in the direction in which the crystal conducts best, the ε₂ of the transitions between bands is already over 1 at 0.3 eV, the lowest energy that is looked at, so no onset is given. A clear window, in which it stays under 1 just above the plasmon, is looked for only where the plasmon lies under 5 eV.", "At 633 nm, by axis, ε is 7.9 + 10i along b, 20 + 11i at 33° from a and 29 + 16i at 28° from c. Depending on the polarisation, the reflectance runs from 37 to 50%, a contrast of 14 points by the unrounded values.", "The absorption of a small sphere of it in water has no strong, clear peak between 0.5 and 5 eV, but rises to 83 μm² per μm³ by 5 eV. The sphere's plasmon needs ε₁ near −3.5 and a small ε₂.", "From 0.58 eV to 0.89 eV the crystal is hyperbolic: ε₁ is negative for one polarisation and positive for another, and in both larger in size than ε₂. The loss matters least at 0.72 eV, where ε is −36 + 29i along b and 14 + 4.7i at 17° from c. Its lower end is set by the negative ε₁, and just beyond it ε is −56 + 56i along b. Its upper end is set by the negative ε₁, and just beyond it ε is −19 + 19i along b.", "The remaining notes are on the crystal's structure and ground state.", "The crystal lies 44 meV per atom above another structure of this formula, one built by analogy with a form of BaMg₂Si₂, in space group I4/mmm."]}, "run_times": {"this_property": ["r²SCAN single point with independent-particle optics (10 atoms, 288 k-points, 144-point k-mesh for the optics, 114 bands, k·p interpolation between the k-points): 18 s on 16 vCPUs (AMD EPYC)."]}}